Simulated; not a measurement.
{"material": "amorphous SiO₂/largely crystalline HfO₂ with an oxide layer of 75% Sm and 25% Rb", "family": "dipole layers between amorphous silica and largely crystalline hafnia", "design": {"dopant": "Rb", "codopant": "Sm", "share": 75}, "added_cations_1e14_per_cm2": {"Rb": 1.81, "Sm": 5.44}, "method": "Learned potentials made this structure. NEP89 quenched the two films, and PET-MAD relaxed them, and then, with every mass set to 25 u, melted the middle of the stack at 5000 K, held it at 3200 K for 4.5 ps, cooled it to 1400 K in 9 ps and then to 100 K, and relaxed it. r²SCAN in our DFT code at 500 eV (PAW, Γ point, dipole correction) then relaxed it for up to 12 steps, towards 0.12 eV/Å. Atoms tagged 0 stayed where the potentials put them, and those tagged 2 moved as one body. The undoped stacks' and crystalline oxides' values were calculated beforehand in our DFT code, with the same PAW files. A threshold shift is the vacuum step of a blank, which is the same stack with a layer of HfO₂, less this stack's. The learned potential is poor for open 4f shells, so it melted Y in place of Sm, and only the DFT relaxation tells the two apart. There Sm is trivalent, with its 4f electrons held in the core, so their levels are left out of the gap.", "check_against_measurements": "This method missed its check: for six elements, differences between mean shifts were 0.32 V off, where 0.25 was allowed and predicting no change gives 0.44. That supports a large change's direction, and not its size. The other quantities are unchecked. No measured shift was compared for Rb. No measured shift was compared for Sm.", "limits": "There is no silicon channel, gate metal or fixed charge, and the layer was put at the interface by hand. The potentials have no explicit long-range electrostatics. PET-MAD's energies favour large dipoles more than r²SCAN's do, so it probably exaggerates differences between layers. The slab's free faces can set its gap. The melt's height is fixed by an assumed volume for each oxide, which the added thickness mostly repeats.", "note": "This is one small glass. Its step scatters from glass to glass by 0.6 to 1.2 V, depending on the layer, so only the mean of many is a prediction. A state's shares are as our DFT code divides it among the atoms, and another division would give other shares.", "caution": "Some of these results are doubtful; see the notes after them.", "zero_of_the_shifts": "The blank only adds HfO₂ to HfO₂, which should shift nothing, yet its vacuum step lies 0.26 ± 0.05 V from that of the stack with no layer, for an unknown cause. So the zero of these shifts is unsure by about that much, and those from the blank were mostly more negative than the measured ones.", "threshold_shift_of_all_cells_V": {"mean": -0.799, "standard_error": 0.088, "cells": 126, "mean_from_the_stack_with_no_layer": -0.53}, "r2SCAN": {"vacuum_step_hafnia_less_silica_eV": -1.77, "slab_gap_eV": 3.899, "highest_filled_state_shares": {"O": 0.93, "Si": 0.02, "Hf": 0.02, "Sm": 0.03, "Rb": 0.0}, "lowest_empty_state_shares": {"O": 0.4, "Si": 0.0, "Hf": 0.6, "Sm": 0.0, "Rb": 0.0}, "threshold_shift_V": -0.055, "largest_force_left_eV_per_angstrom": 0.424, "dopants": {"Rb": {"effective_coordination_number": 7.55, "oxygen_bond_angstrom": 3.126, "share_of_its_oxygens_on_Si": 0.8, "share_of_its_oxygens_on_Hf": 0.27}, "Sm": {"effective_coordination_number": 5.08, "oxygen_bond_angstrom": 2.316, "share_of_its_oxygens_on_Si": 0.62, "share_of_its_oxygens_on_Hf": 0.46}}, "Si_O_Si_bridges": 40, "oxygens_on_one_Si": 16, "O_O_bonds": 0}, "structure_from_the_learned_potentials": {"cell_angstrom": [10.5, 10.5, 29.0], "elements": "O Si O O O O O O Si Si O O O Si O O O Si O O Si O O O Si Si O Si Si Si Si O O O O O O Si Si O Si O Si O O O O O Si Si O O O Si O O O Si O O Si O Si O O Si Si O O O O O Hf O O O Hf O O O O O O O O O Hf O Hf O O O O O O O Hf O O O O O Hf O Hf O O O Hf O Hf Hf Hf O O O Hf O Hf Hf O O O Hf Hf O Hf O Hf O O Hf O O O Hf O Hf Hf Hf O Hf O O O O O Sm Sm Sm O O O Sm Rb Rb O O O O Sm Sm", "tags": "110000110001111101010001101100011000100010010101110001001001010101101000212111222211222212122122111221111212222212121111211221222122111112122111111111111111111111", "positions_angstrom": [[8.61, 5.1, 12.738], [0.599, 1.43, 9.151], [7.84, 9.416, 5.543], [8.157, 5.403, 7.333], [1.144, 0.239, 5.79], [3.814, 4.537, 5.531], [7.321, 8.824, 9.938], [6.001, 3.684, 12.661], [5.002, 1.686, 6.066], [2.759, 5.348, 6.493], [5.724, 2.92, 5.32], [2.856, 5.48, 12.357], [6.962, 0.936, 9.512], [8.01, 1.686, 15.478], [8.773, 10.017, 11.773], [4.93, 9.98, 10.203], [7.448, 3.324, 8.841], [9.255, 5.68, 11.335], [1.737, 1.59, 7.912], [3.702, 1.469, 11.704], [8.158, 5.497, 5.705], [0.932, 2.723, 5.592], [3.029, 6.828, 5.912], [8.946, 5.119, 9.821], [8.611, 8.685, 10.945], [9.995, 9.21, 8.596], [9.961, 8.499, 10.015], [1.482, 4.687, 12.394], [6.322, 9.556, 6.109], [4.019, 7.942, 6.527], [8.679, 4.283, 8.383], [5.036, 5.678, 9.933], [8.612, 7.204, 11.648], [1.177, 5.092, 6.392], [6.14, 9.698, 7.727], [0.122, 8.522, 5.547], [0.81, 4.471, 13.873], [4.744, 5.787, 8.389], [5.435, 4.437, 5.774], [9.903, 0.354, 8.645], [4.579, 0.078, 11.713], [5.652, 0.36, 5.449], [0.051, 3.935, 6.17], [3.759, 9.54, 12.601], [9.838, 3.474, 7.565], [5.104, 2.802, 9.942], [8.956, 8.503, 7.583], [1.526, 0.844, 10.375], [2.043, 1.569, 11.76], [6.182, 2.322, 8.946], [4.578, 7.365, 7.964], [5.369, 8.294, 5.696], [9.338, 4.465, 5.216], [6.349, 10.168, 13.882], [8.583, 6.984, 5.305], [2.973, 9.179, 6.437], [10.154, 2.482, 9.905], [1.333, 9.26, 6.394], [5.412, 1.902, 7.611], [9.577, 2.191, 15.683], [9.041, 8.372, 5.961], [6.001, 0.458, 12.479], [1.845, 1.586, 6.292], [7.681, 0.402, 14.567], [5.596, 4.886, 7.336], [5.98, 3.852, 14.245], [6.309, 9.921, 9.327], [3.397, 1.702, 5.883], [1.511, 0.864, 13.068], [3.217, 5.222, 8.076], [0.969, 8.95, 7.95], [6.674, 5.241, 5.076], [6.561, 7.756, 23.498], [2.227, 1.634, 15.81], [0.017, 6.017, 23.871], [1.43, 5.617, 19.542], [10.456, 7.728, 19.751], [9.235, 2.526, 20.278], [2.459, 9.513, 23.919], [5.264, 9.505, 23.868], [2.778, 4.258, 22.095], [0.058, 4.269, 21.908], [6.647, 6.468, 19.164], [9.558, 9.49, 20.256], [2.46, 6.008, 23.913], [8.034, 0.759, 22.107], [6.56, 0.756, 23.495], [7.706, 9.51, 23.924], [10.405, 4.315, 19.809], [0.065, 0.76, 21.911], [9.711, 7.213, 18.003], [0.01, 2.521, 23.862], [2.784, 0.758, 22.103], [4.54, 0.568, 17.896], [5.315, 7.75, 21.91], [8.036, 7.763, 22.114], [2.919, 9.635, 18.05], [7.503, 4.338, 18.218], [6.082, 5.397, 14.669], [5.307, 4.255, 21.902], [2.454, 2.512, 23.913], [1.865, 0.905, 18.364], [5.295, 0.794, 19.809], [1.402, 9.106, 19.33], [5.96, 4.544, 19.639], [0.066, 7.774, 21.919], [2.225, 3.627, 17.575], [8.03, 4.264, 22.102], [3.898, 6.007, 22.385], [7.701, 2.51, 23.913], [9.148, 6.013, 22.398], [1.31, 4.262, 23.491], [8.153, 6.202, 17.364], [5.313, 0.752, 21.907], [9.847, 1.05, 18.192], [5.263, 6.001, 23.863], [5.338, 7.895, 19.712], [7.348, 1.333, 16.942], [2.87, 4.122, 19.471], [9.432, 3.879, 14.183], [5.259, 2.508, 23.86], [4.637, 4.121, 18.295], [7.228, 7.671, 16.439], [1.316, 7.763, 23.501], [1.311, 0.762, 23.496], [9.35, 6.012, 20.335], [3.9, 9.509, 22.39], [7.706, 6.006, 23.922], [9.144, 2.513, 22.388], [6.595, 2.364, 19.599], [0.016, 9.521, 23.882], [3.894, 2.509, 22.384], [4.018, 2.488, 20.279], [8.873, 5.543, 15.59], [4.036, 9.593, 20.262], [0.822, 2.184, 17.095], [1.321, 2.849, 19.981], [6.556, 4.257, 23.49], [0.416, 0.583, 19.793], [9.152, 9.513, 22.402], [2.784, 7.761, 22.106], [8.288, 2.456, 18.451], [9.968, 3.688, 17.935], [2.374, 9.21, 16.259], [4.765, 3.09, 14.956], [6.701, 8.642, 13.658], [0.37, 5.54, 11.498], [2.855, 10.421, 14.471], [8.621, 1.575, 11.185], [4.023, 2.522, 16.777], [9.278, 2.494, 12.902], [7.394, 3.093, 14.877], [5.187, 10.344, 15.053], [7.551, 6.772, 14.144], [1.739, 6.238, 16.119], [2.64, 7.771, 10.597], [6.447, 9.61, 19.259], [4.49, 8.263, 17.948], [4.246, 5.856, 20.224], [1.893, 3.224, 11.699], [4.383, 4.124, 11.38], [6.211, 9.558, 16.954]]}, "structure_after_r2SCAN": {"cell_angstrom": [10.5, 10.5, 29.0], "elements": "O Si O O O O O O Si Si O O O Si O O O Si O O Si O O O Si Si O Si Si Si Si O O O O O O Si Si O Si O Si O O O O O Si Si O O O Si O O O Si O O Si O Si O O Si Si O O O O O Hf O O O Hf O O O O O O O O O Hf O Hf O O O O O O O Hf O O O O O Hf O Hf O O O Hf O Hf Hf Hf O O O Hf O Hf Hf O O O Hf Hf O Hf O Hf O O Hf O O O Hf O Hf Hf Hf O Hf O O O O O Sm Sm Sm O O O Sm Rb Rb O O O O Sm Sm", "tags": "110000110001111101010001101100011000100010010101110001001001010101101000212111222211222212122122111221111212222212121111211221222122111112122111111111111111111111", "positions_angstrom": [[9.049, 4.958, 12.726], [0.609, 1.423, 9.162], [7.84, 9.416, 5.543], [8.157, 5.403, 7.333], [1.144, 0.239, 5.79], [3.814, 4.537, 5.531], [7.365, 8.78, 9.934], [6.796, 3.117, 12.303], [5.002, 1.686, 6.066], [2.759, 5.348, 6.493], [5.724, 2.92, 5.32], [3.092, 5.494, 12.245], [6.931, 0.903, 9.521], [8.287, 1.64, 15.193], [8.773, 9.814, 11.898], [4.895, 9.812, 10.031], [7.448, 3.324, 8.841], [9.492, 5.579, 11.283], [1.737, 1.59, 7.912], [3.782, 1.163, 11.756], [8.158, 5.497, 5.705], [0.932, 2.723, 5.592], [3.029, 6.828, 5.912], [9.049, 5.088, 9.798], [8.658, 8.584, 10.933], [9.995, 9.21, 8.596], [10.002, 8.468, 10.001], [1.753, 4.641, 12.239], [6.322, 9.556, 6.109], [4.019, 7.942, 6.527], [8.679, 4.283, 8.383], [5.147, 5.709, 9.905], [8.735, 7.072, 11.611], [1.177, 5.092, 6.392], [6.14, 9.698, 7.727], [0.122, 8.522, 5.547], [1.19, 4.419, 13.747], [4.744, 5.787, 8.389], [5.435, 4.437, 5.774], [9.903, 0.354, 8.645], [4.597, -0.239, 11.571], [5.652, 0.36, 5.449], [0.051, 3.935, 6.17], [3.847, 9.141, 12.418], [9.838, 3.474, 7.565], [5.048, 2.764, 9.929], [8.956, 8.503, 7.583], [1.624, 0.798, 10.297], [2.152, 1.494, 11.68], [6.18, 2.3, 8.954], [4.578, 7.365, 7.964], [5.369, 8.294, 5.696], [9.338, 4.465, 5.216], [6.46, 10.209, 13.735], [8.583, 6.984, 5.305], [2.973, 9.179, 6.437], [10.194, 2.443, 10.0], [1.333, 9.26, 6.394], [5.412, 1.902, 7.611], [9.762, 2.143, 15.696], [9.041, 8.372, 5.961], [6.095, 0.05, 12.196], [1.845, 1.586, 6.292], [7.828, 0.57, 14.08], [5.596, 4.886, 7.336], [6.452, 3.656, 13.775], [6.344, 9.875, 9.301], [3.397, 1.702, 5.883], [1.491, 0.817, 12.949], [3.217, 5.222, 8.076], [0.969, 8.95, 7.95], [6.674, 5.241, 5.076], [7.117, 7.428, 23.16], [2.648, 1.472, 15.56], [0.573, 5.689, 23.534], [1.946, 5.403, 19.25], [11.088, 7.321, 19.426], [9.817, 2.208, 19.927], [3.015, 9.185, 23.581], [5.82, 9.177, 23.53], [3.334, 3.93, 21.757], [0.614, 3.941, 21.57], [7.197, 6.118, 18.979], [10.092, 9.127, 19.934], [3.016, 5.68, 23.575], [8.59, 0.431, 21.769], [7.116, 0.428, 23.157], [8.262, 9.182, 23.587], [10.955, 4.02, 19.503], [0.62, 0.432, 21.574], [10.232, 7.072, 17.699], [0.566, 2.193, 23.524], [3.34, 0.43, 21.766], [5.0, 0.249, 17.632], [5.87, 7.422, 21.572], [8.592, 7.435, 21.776], [3.442, 9.287, 17.83], [8.12, 4.029, 18.038], [6.339, 5.284, 13.73], [5.863, 3.927, 21.564], [3.01, 2.184, 23.576], [2.415, 0.554, 18.148], [5.844, 0.509, 19.471], [1.959, 8.775, 19.117], [6.519, 4.13, 19.356], [0.622, 7.446, 21.581], [2.933, 3.461, 17.173], [8.586, 3.936, 21.764], [4.454, 5.679, 22.047], [8.257, 2.182, 23.575], [9.704, 5.685, 22.06], [1.866, 3.934, 23.154], [8.647, 5.968, 17.362], [5.869, 0.424, 21.569], [10.403, 0.738, 17.866], [5.819, 5.673, 23.526], [5.923, 7.61, 19.396], [7.677, 1.046, 16.62], [3.478, 3.927, 19.051], [9.895, 3.839, 14.254], [5.815, 2.18, 23.523], [5.301, 3.819, 17.898], [7.598, 7.28, 16.371], [1.872, 7.435, 23.164], [1.866, 0.434, 23.158], [9.851, 5.697, 19.976], [4.455, 9.181, 22.052], [8.262, 5.678, 23.585], [9.7, 2.185, 22.05], [7.2, 1.986, 19.246], [0.572, 9.193, 23.545], [4.45, 2.181, 22.046], [4.628, 2.266, 19.926], [9.125, 5.317, 15.488], [4.591, 9.261, 19.947], [1.508, 2.014, 17.06], [1.925, 2.636, 19.448], [7.112, 3.929, 23.152], [0.877, 0.142, 19.48], [9.708, 9.185, 22.064], [3.34, 7.433, 21.769], [8.883, 2.141, 18.036], [10.566, 3.477, 17.619], [2.867, 8.873, 16.054], [4.978, 3.19, 14.246], [6.786, 8.689, 14.175], [0.627, 5.482, 11.337], [2.907, 10.168, 14.23], [8.569, 1.555, 11.406], [4.705, 2.223, 16.195], [9.496, 2.354, 13.143], [7.533, 3.106, 14.927], [5.302, 10.696, 14.808], [7.929, 6.712, 14.078], [3.51, 5.997, 15.079], [2.578, 7.675, 10.315], [6.987, 9.304, 18.944], [4.997, 7.89, 17.661], [4.772, 5.491, 19.891], [2.174, 3.162, 11.608], [4.813, 4.193, 11.486], [6.589, 9.281, 16.558]]}, "notes_on_the_results": {"known_limit": "Where our DFT code holds a lanthanide's 4f shell in the core, it uses pslibrary's PAW files with an added f projector. That projector was set by agreement with VASP, so a repeat in VASP isn't wholly independent. "}, "run_times": ["melt and quench of 2 cells with the learned potential PET-MAD, 64 runs (162 atoms): 2,104 to 6,999 s each on 4 vCPUs (AMD EPYC, Intel Xeon).", "r²SCAN relaxation in our DFT code, 127 runs (162 atoms): 196 to 1,359 s each on 16 vCPUs (AMD EPYC, Intel Xeon).", "HSE06 single point in our DFT code, 4 runs (162 atoms): 490 to 1,117 s each on 16 vCPUs (AMD EPYC, Intel Xeon)."]}